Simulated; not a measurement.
{"formula": "Ag2PdF7", "space_group": "C2/c", "property": "orbital make-up of the electronic states", "method": {"name": "r²SCAN, with Löwdin's projections of the states", "program": "our DFT code", "known_error": "In our tests on 61 crystals, our DFT code and VASP agreed within 0.05 eV on a centre and 1 point on a share nine times in ten, but another choice of orbitals often changes a share by 10 to 60% of itself, and typically moves a centre by 0.1 eV, or by 0.3 for an early metal's d and 0.7 for a metal's p."}, "notes": ["Our DFT code projects the states on free atoms' orbitals, made orthogonal by Löwdin's method, and our own script averages over energy, so counts and shares are approximate.", "A shell's centre is the mean energy of the middle 80% of its filled states, over all its element's atoms, and its marks are the means around their 10% and 90% points. Its count includes its share of the bonds, so a formally empty shell has one too.", "What a shell has below the lowest energy that is counted, as in the 2s bands of N, O and F, is left out, so its count can be short.", "Energies are from the valence-band top, and states are counted down to −12 eV. A shell may have gaps between its marks, so its centre is a mean and needn't be a level. Weight in a distant band can pull a mark far out, and the centre too.", "The shares of the highest filled and the lowest empty state are means over any states that are degenerate with them. Those within 0.3 eV can differ, since a flatter band nearby can outweigh that state.", "The rest of the states lies in shells that aren't named, such as most elements' outer s, or in no orbital, as between the atoms. Most metals' empty p shells aren't projected on, so their neighbours' counts and shares take in part of that weight.", "The remaining notes are on the crystal's structure and ground state.", "r²SCAN can choose the wrong magnetic order, or give one to a crystal that really has none."], "caution": "The crystal's structure or ground state is in some doubt; see the notes after the results.", "values": {"filled_shells": {"Ag 4d": {"electrons_per_atom": 9.6, "centre_eV": -1.8, "lower_mark_eV": -4.1, "upper_mark_eV": -0.7}, "Pd 4d": {"electrons_per_atom": 7.6, "centre_eV": -4.13, "lower_mark_eV": -6.7, "upper_mark_eV": -1.1}, "F 2p": {"electrons_per_atom": 5.6, "centre_eV": -3.64, "lower_mark_eV": -6.0, "upper_mark_eV": -1.3}}, "shares_within_0.3_eV_of_the_valence_band_top_percent": {"Ag 4d": 59, "F 2p": 33, "Pd 4d": 5, "the rest": 4}, "shares_within_0.3_eV_of_the_conduction_band_bottom_percent": {"Ag 4d": 52, "F 2p": 32, "Pd 4d": 8, "the rest": 7}, "shares_of_the_highest_filled_state_percent": {"Ag 4d": 57, "F 2p": 38, "Pd 4d": 1, "the rest": 4}, "shares_of_the_lowest_empty_state_percent": {"Ag 4d": 48, "F 2p": 31, "Pd 4d": 12, "the rest": 8}, "other_spins_edge_below_the_valence_band_top_eV": 0.12, "other_spins_edge_above_the_conduction_band_bottom_eV": 0.85, "top_and_bottom_have_opposite_spins": true}, "structure": {"cell": {"a": 10.653, "b": 7.364, "c": 9.166, "beta": 121.81}, "sites": [["Ag", "8f", 0.1642, 0.1305, 0.2032], ["Pd", "4e", 0, 0.6798, 0.25], ["F", "4e", 0, 0.1836, 0.25], ["F", "8f", 0.0294, 0.3152, 0.9753], ["F", "8f", 0.1562, 0.1454, 0.8159], ["F", "8f", 0.1572, 0.4945, 0.8162]], "relaxed_in": "r²SCAN", "starting_structure": "a calculated one from the Alexandria database"}, "ground_state": {"method": "r²SCAN", "program": "our DFT code", "energy_above_hull_meV_per_atom": 63, "magnetic_order": "ferromagnetic", "kind_of_order_is_decided_in_this_method": false}, "notes_on_the_results": {"notes": ["The remaining notes are on the crystal's structure and ground state.", "The magnetic order is undecided, since the lowest states are too close to rank with confidence.", "Where a spin is spread over several atoms, as here, the gap in r²SCAN was typically about half of HSE06's in our tests."]}, "run_times": {"this_property": ["Our DFT code, r²SCAN single point with density of states (20 atoms, 6×6×6 k-mesh, 10×10×10 k-mesh for the density of states, spin-polarised): 2.6 min on 16 vCPUs (AMD EPYC)."]}}